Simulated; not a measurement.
{"material": "amorphous SiO₂/largely crystalline HfO₂ with an oxide layer of 50% Sc and 50% Ta, at 10.9×10¹⁴ cations/cm²", "family": "thinner and thicker dipole layers between amorphous silica and largely crystalline hafnia", "design": {"dopant": "Ta", "codopant": "Sc", "share": 50, "cations": 12}, "added_cations_1e14_per_cm2": {"Sc": 5.44, "Ta": 5.44}, "method": "Learned potentials made this structure. NEP89 quenched the two films, and PET-MAD relaxed them, and then, with every mass set to 25 u, melted the middle of the stack at 5000 K, held it at 3200 K for 4.5 ps, cooled it to 1400 K in 9 ps and then to 100 K, and relaxed it. r²SCAN at 500 eV (PAW, Γ point, dipole correction) then relaxed it for up to 12 steps, towards 0.12 eV/Å. Atoms tagged 0 stayed where the potentials put them, and those tagged 2 moved as one body. The undoped stacks' and crystalline oxides' values were calculated beforehand in the DFT code, with the same PAW files. A threshold shift is the vacuum step of a blank, which is the same stack with a layer of HfO₂, less this stack's. The blank's layer has as many cations as this one. What HSE06 adds to the blank is taken from a blank with eight. No cell was tested for whether bonds still join the silica to the hafnia.", "check_against_measurements": "At this dose the method failed its check. With La, Al and Y, mean shifts from the blank were 0.37 V off, where predicting no shift gives 0.29, though the three came out in the measured order. From the stack with no layer, which wasn't the check's zero, they were 0.20 V off. The measured values were interpolated or scaled from other doses, and the other elements and quantities are unchecked at this one. Measured with Sc alone, in other stacks: −0.05 V for a whole film of its oxide, with fixed charge taken out (Adachi et al., ECS Transactions 11(4), 157, 2007). Measured with Ta alone, in other stacks: about +0.1 V from a cap of unknown dose (Sato et al., VLSI Symposium 2008).", "limits": "There is no silicon channel, gate metal or fixed charge, and the layer was put at the interface by hand. The potentials have no explicit long-range electrostatics. PET-MAD's energies favour large dipoles more than r²SCAN's do, so it probably exaggerates differences between layers. The slab's free faces can set its gap. The melt's height is fixed by an assumed volume for each oxide, which the added thickness mostly repeats.", "note": "This is one small glass. Its step scatters from glass to glass by 0.6 to 1.2 V, depending on the layer, so only the mean of many is a prediction. A state's shares are as the DFT code divides it among the atoms, and another division would give other shares.", "zero_of_the_shifts": "The blank only adds HfO₂ to HfO₂, which should shift nothing, yet its vacuum step lies 0.41 ± 0.05 V from that of the stack with no layer, for an unknown cause. So the zero of these shifts is unsure by about that much, and those from the blank were mostly more negative than the measured ones. This layer's mean shift is negative from the blank and positive from the stack with no layer, so the calculation doesn't show which way it moves a threshold.", "threshold_shift_of_all_cells_V": {"mean": -0.111, "standard_error": 0.075, "cells": 128, "mean_from_the_stack_with_no_layer": 0.299}, "r2SCAN": {"vacuum_step_hafnia_less_silica_eV": -0.936, "slab_gap_eV": 4.183, "highest_filled_state_shares": {"O": 0.95, "Si": 0.0, "Hf": 0.03, "Ta": 0.02, "Sc": 0.01}, "lowest_empty_state_shares": {"O": 0.33, "Si": 0.0, "Hf": 0.04, "Ta": 0.54, "Sc": 0.09}, "threshold_shift_V": -1.314, "largest_force_left_eV_per_angstrom": 0.076, "dopants": {"Sc": {"effective_coordination_number": 4.67, "oxygen_bond_angstrom": 2.058, "share_of_its_oxygens_on_Si": 0.18, "share_of_its_oxygens_on_Hf": 0.27}, "Ta": {"effective_coordination_number": 4.41, "oxygen_bond_angstrom": 1.901, "share_of_its_oxygens_on_Si": 0.12, "share_of_its_oxygens_on_Hf": 0.32}}, "Si_O_Si_bridges": 45, "oxygens_on_one_Si": 6, "O_O_bonds": 0}, "structure_from_the_learned_potentials": {"cell_angstrom": [10.5, 10.5, 31.0], "elements": "O O O O O Si Si Si Si O Si Si O O O O O O O O Si Si O O Si Si O O O O Si O O Si Si O O Si O O Si Si Si Si O Si O O O O O O Si Si O O O Si O O O O O Si O O O O O Si O O Hf O Hf Hf Hf Hf O O O O O O O O O O O Hf O O O O O O O O O O O O O O Hf Hf Hf O O O O O Hf Hf Hf O O O O O Hf Hf Hf Hf Hf Hf O Hf O Hf Hf O O O O O Hf Hf O O Hf O O O O O Ta O O O O O O O Sc Ta O O O Ta O Sc O O O O O Sc O O Ta O Sc O Sc Sc O Ta O Ta", "tags": "011010011110010011100101011000111100001111111011100001110000000000111001221111211121211221222121121212211212212121211212122122221122111121222112111111111111111111111111111111111111", "positions_angstrom": [[1.5, 6.109, 8.833], [0.362, 2.326, 11.449], [10.27, 10.413, 12.34], [9.453, 1.032, 5.506], [10.028, 7.918, 13.191], [4.208, 8.184, 6.511], [9.647, 2.476, 6.301], [9.513, 6.45, 13.711], [0.577, 9.042, 12.726], [3.926, 9.533, 10.973], [6.947, 4.226, 9.693], [3.072, 6.487, 8.699], [7.533, 4.379, 8.202], [9.467, 5.492, 12.368], [8.498, 3.562, 5.887], [2.8, 2.696, 7.825], [2.219, 1.333, 10.108], [2.458, 2.748, 15.749], [3.509, 7.635, 12.787], [9.347, 2.106, 7.864], [7.524, 4.675, 6.616], [9.085, 5.768, 10.84], [7.769, 8.031, 7.944], [3.126, 3.399, 11.344], [6.704, 9.218, 7.974], [10.464, 6.429, 9.049], [7.987, 6.587, 14.261], [3.265, 4.152, 5.741], [8.193, 6.123, 6.231], [9.105, 8.671, 5.704], [2.017, 2.18, 11.467], [5.739, 2.851, 12.199], [9.253, 0.616, 10.019], [6.888, 1.939, 11.476], [9.963, 10.041, 6.017], [0.976, 9.902, 5.498], [5.645, 8.907, 6.789], [2.952, 1.328, 8.69], [6.128, 0.59, 11.045], [2.394, 1.436, 12.85], [3.914, 6.121, 13.388], [3.094, 8.176, 11.282], [9.718, 1.153, 11.468], [4.683, 3.901, 11.469], [9.851, 4.985, 9.587], [2.338, 2.895, 6.268], [8.327, 1.658, 12.317], [3.416, 6.964, 10.242], [5.334, 4.174, 9.988], [3.351, 7.867, 7.864], [0.69, 3.065, 6.136], [9.98, 10.101, 7.639], [4.397, 5.188, 6.379], [5.087, 10.272, 10.112], [5.899, 9.106, 9.366], [4.743, 5.276, 12.3], [5.934, 4.643, 6.176], [2.359, 10.478, 6.113], [3.961, 5.355, 7.947], [3.424, 9.337, 5.691], [2.252, 0.192, 7.745], [2.692, 1.472, 5.518], [4.458, 0.77, 8.953], [8.807, 7.499, 6.838], [10.143, 7.243, 7.701], [4.354, 6.725, 5.764], [9.735, 7.21, 10.319], [7.512, 5.444, 10.614], [7.465, 2.771, 10.206], [9.003, 0.622, 8.421], [7.481, 0.161, 7.991], [1.529, 8.577, 11.467], [4.023, 4.986, 25.073], [5.173, 3.235, 25.498], [8.306, 8.488, 21.366], [5.882, 3.283, 20.028], [0.442, 6.772, 20.312], [0.538, 10.29, 19.963], [10.423, 3.245, 25.502], [5.462, 1.547, 16.396], [4.176, 6.73, 21.645], [1.947, 5.065, 19.682], [2.731, 3.243, 25.449], [8.433, 3.525, 15.729], [5.493, 4.987, 23.684], [9.402, 3.169, 21.483], [2.061, 8.141, 19.835], [5.492, 8.488, 23.682], [10.419, 10.244, 25.497], [5.615, 10.458, 19.796], [7.977, 10.242, 25.448], [8.019, 8.492, 23.49], [5.494, 1.49, 23.679], [0.36, 2.882, 14.237], [2.728, 10.24, 25.445], [6.902, 10.081, 21.659], [9.459, 6.822, 21.728], [2.772, 1.495, 23.49], [1.642, 6.645, 21.89], [2.77, 8.494, 23.485], [1.633, 3.343, 21.771], [5.17, 10.239, 25.495], [5.168, 6.737, 25.497], [9.885, 5.107, 19.997], [5.652, 6.686, 20.193], [1.358, 10.245, 23.972], [3.088, 1.607, 21.301], [8.021, 4.991, 23.493], [10.419, 6.741, 25.498], [6.962, 1.499, 19.975], [7.976, 6.745, 25.448], [9.839, 8.432, 19.674], [6.612, 3.239, 23.972], [8.363, 1.358, 21.367], [1.361, 3.245, 23.974], [1.684, 10.197, 21.681], [6.864, 6.818, 21.884], [8.023, 1.494, 23.491], [9.769, 8.677, 17.032], [7.98, 3.242, 25.449], [3.104, 4.925, 21.458], [4.021, 8.488, 25.071], [9.271, 8.492, 25.076], [8.367, 5.01, 21.436], [6.607, 6.739, 23.973], [9.274, 4.991, 25.077], [2.727, 6.744, 25.441], [4.026, 1.488, 25.073], [9.482, 10.144, 21.551], [0.289, 3.163, 19.984], [6.609, 10.24, 23.972], [0.242, 8.494, 23.686], [4.53, 4.946, 19.908], [6.914, 3.298, 21.816], [2.54, 8.223, 16.336], [4.484, 1.681, 19.562], [9.275, 1.494, 25.077], [3.23, 8.561, 21.436], [0.244, 1.498, 23.686], [2.772, 4.989, 23.488], [1.356, 6.743, 23.969], [7.205, 9.963, 18.153], [4.205, 10.406, 21.408], [0.242, 4.993, 23.684], [1.508, 9.446, 14.0], [1.76, 1.671, 19.792], [6.362, 10.44, 16.425], [4.731, 8.538, 19.947], [2.667, 5.335, 13.918], [4.302, 6.751, 18.13], [6.612, 8.586, 12.924], [4.919, 6.678, 14.553], [1.533, 10.016, 18.181], [7.05, 3.422, 18.209], [0.917, 9.527, 16.369], [1.663, 1.481, 14.652], [7.151, 8.307, 16.284], [7.017, 5.121, 19.991], [2.826, 0.273, 15.709], [3.244, 5.171, 18.161], [10.052, 3.49, 18.055], [3.734, 1.615, 17.263], [0.084, 0.719, 15.495], [4.242, 3.22, 21.607], [10.415, 5.842, 14.849], [8.38, 6.203, 17.598], [4.591, 10.161, 17.919], [3.292, 8.628, 18.164], [7.319, 7.887, 19.614], [7.776, 0.531, 15.411], [6.51, 7.76, 14.449], [1.936, 5.357, 16.912], [9.065, 1.93, 14.764], [5.3, 9.401, 15.141], [1.366, 4.575, 15.152], [3.367, 8.954, 14.769], [9.773, 1.358, 19.78], [8.236, 8.116, 17.836], [4.041, 3.587, 17.739], [8.473, 4.239, 17.43]]}, "structure_after_r2SCAN": {"cell_angstrom": [10.5, 10.5, 31.0], "elements": "O O O O O Si Si Si Si O Si Si O O O O O O O O Si Si O O Si Si O O O O Si O O Si Si O O Si O O Si Si Si Si O Si O O O O O O Si Si O O O Si O O O O O Si O O O O O Si O O Hf O Hf Hf Hf Hf O O O O O O O O O O O Hf O O O O O O O O O O O O O O Hf Hf Hf O O O O O Hf Hf Hf O O O O O Hf Hf Hf Hf Hf Hf O Hf O Hf Hf O O O O O Hf Hf O O Hf O O O O O Ta O O O O O O O Sc Ta O O O Ta O Sc O O O O O Sc O O Ta O Sc O Sc Sc O Ta O Ta", "tags": "011010011110010011100101011000111100001111111011100001110000000000111001221111211121211221222121121212211212212121211212122122221122111121222112111111111111111111111111111111111111", "positions_angstrom": [[1.5, 6.109, 8.833], [0.361, 2.296, 11.444], [10.274, 10.37, 12.334], [9.453, 1.032, 5.506], [10.083, 7.86, 13.188], [4.208, 8.184, 6.511], [9.647, 2.476, 6.301], [9.593, 6.37, 13.677], [0.601, 9.007, 12.713], [3.935, 9.516, 10.982], [6.956, 4.187, 9.688], [3.072, 6.487, 8.699], [7.533, 4.379, 8.202], [9.576, 5.426, 12.325], [8.498, 3.562, 5.887], [2.8, 2.696, 7.825], [2.199, 1.309, 10.093], [2.515, 2.693, 15.739], [3.536, 7.589, 12.772], [9.347, 2.106, 7.864], [7.524, 4.675, 6.616], [9.11, 5.723, 10.825], [7.769, 8.031, 7.944], [3.129, 3.369, 11.3], [6.704, 9.218, 7.974], [10.462, 6.422, 9.044], [8.06, 6.471, 14.196], [3.265, 4.152, 5.741], [8.193, 6.123, 6.231], [9.105, 8.671, 5.704], [2.017, 2.156, 11.452], [5.742, 2.827, 12.164], [9.268, 0.586, 10.012], [6.896, 1.907, 11.46], [9.963, 10.041, 6.017], [0.976, 9.902, 5.498], [5.645, 8.907, 6.789], [2.952, 1.328, 8.69], [6.134, 0.555, 11.044], [2.43, 1.394, 12.809], [3.958, 6.064, 13.351], [3.111, 8.152, 11.278], [9.726, 1.116, 11.463], [4.686, 3.864, 11.42], [9.865, 4.964, 9.551], [2.338, 2.895, 6.268], [8.334, 1.623, 12.291], [3.432, 6.95, 10.234], [5.342, 4.13, 9.941], [3.351, 7.867, 7.864], [0.69, 3.065, 6.136], [9.98, 10.101, 7.639], [4.397, 5.188, 6.379], [5.084, 10.256, 10.107], [5.89, 9.092, 9.355], [4.751, 5.255, 12.213], [5.934, 4.643, 6.176], [2.359, 10.478, 6.113], [3.961, 5.355, 7.947], [3.424, 9.337, 5.691], [2.252, 0.192, 7.745], [2.692, 1.472, 5.518], [4.458, 0.77, 8.953], [8.807, 7.499, 6.838], [10.143, 7.243, 7.701], [4.354, 6.725, 5.764], [9.716, 7.184, 10.308], [7.538, 5.37, 10.642], [7.468, 2.721, 10.175], [9.003, 0.622, 8.421], [7.481, 0.161, 7.991], [1.544, 8.548, 11.445], [4.246, 4.846, 24.961], [5.396, 3.095, 25.386], [8.521, 8.35, 21.254], [6.064, 3.143, 19.944], [0.644, 6.644, 20.208], [0.732, 10.154, 19.869], [10.646, 3.105, 25.39], [5.571, 1.432, 16.282], [4.396, 6.59, 21.533], [2.153, 4.955, 19.58], [2.954, 3.103, 25.337], [8.497, 3.467, 15.647], [5.717, 4.846, 23.572], [9.606, 3.023, 21.369], [2.267, 8.006, 19.727], [5.716, 8.348, 23.57], [10.643, 10.104, 25.385], [5.804, 10.328, 19.693], [8.201, 10.102, 25.336], [8.243, 8.352, 23.378], [5.717, 1.349, 23.567], [0.43, 2.817, 14.202], [2.952, 10.1, 25.333], [7.117, 9.941, 21.546], [9.677, 6.697, 21.621], [2.996, 1.355, 23.378], [1.86, 6.512, 21.776], [2.994, 8.353, 23.373], [1.841, 3.206, 21.652], [5.394, 10.098, 25.382], [5.391, 6.596, 25.385], [10.104, 4.972, 19.906], [5.859, 6.548, 20.084], [1.582, 10.104, 23.86], [3.279, 1.474, 21.186], [8.245, 4.85, 23.38], [10.642, 6.601, 25.386], [7.145, 1.368, 19.882], [8.2, 6.605, 25.336], [10.041, 8.308, 19.572], [6.835, 3.099, 23.86], [8.562, 1.216, 21.261], [1.585, 3.105, 23.862], [1.898, 10.062, 21.569], [7.084, 6.667, 21.764], [8.246, 1.354, 23.379], [9.925, 8.524, 16.916], [8.204, 3.102, 25.337], [3.308, 4.791, 21.347], [4.244, 8.348, 24.958], [9.494, 8.351, 24.964], [8.578, 4.88, 21.326], [6.831, 6.598, 23.861], [9.498, 4.851, 24.964], [2.95, 6.603, 25.329], [4.25, 1.348, 24.961], [9.697, 10.01, 21.456], [0.457, 3.017, 19.864], [6.833, 10.1, 23.86], [0.466, 8.353, 23.574], [4.732, 4.815, 19.783], [7.127, 3.172, 21.712], [2.696, 8.152, 16.21], [4.66, 1.547, 19.438], [9.498, 1.354, 24.965], [3.445, 8.422, 21.326], [0.468, 1.357, 23.574], [2.995, 4.848, 23.376], [1.58, 6.602, 23.857], [7.367, 9.85, 18.046], [4.412, 10.281, 21.3], [0.466, 4.852, 23.572], [1.555, 9.417, 13.965], [1.942, 1.536, 19.67], [6.475, 10.326, 16.331], [4.94, 8.403, 19.842], [2.723, 5.259, 13.877], [4.506, 6.636, 18.008], [6.684, 8.425, 12.785], [5.019, 6.559, 14.484], [1.727, 9.887, 18.082], [7.088, 3.275, 18.076], [1.045, 9.423, 16.288], [1.742, 1.434, 14.635], [7.286, 8.217, 16.167], [7.247, 4.971, 19.863], [2.96, 0.219, 15.625], [3.427, 5.07, 18.057], [10.101, 3.356, 17.969], [3.869, 1.49, 17.204], [0.199, 0.664, 15.51], [4.447, 3.081, 21.498], [10.497, 5.768, 14.816], [8.461, 6.089, 17.48], [4.772, 10.029, 17.807], [3.464, 8.5, 18.048], [7.513, 7.763, 19.506], [7.892, 0.416, 15.314], [6.589, 7.66, 14.337], [2.067, 5.335, 16.871], [9.165, 1.854, 14.757], [5.426, 9.305, 15.023], [1.443, 4.512, 15.15], [3.473, 8.952, 14.662], [9.954, 1.208, 19.667], [8.374, 8.002, 17.71], [4.145, 3.464, 17.62], [8.524, 4.132, 17.362]]}, "run_times": ["melt and quench of 2 cells with the learned potential PET-MAD, 64 runs (180 atoms): 2,666 to 7,675 s each on 4 vCPUs (AMD EPYC, Intel Xeon).", "r²SCAN relaxation, 128 runs (180 atoms): 144 to 955 s each on 16 vCPUs (AMD EPYC, Intel Xeon).", "HSE06 single point, 4 runs (180 atoms): 532 to 933 s each on 16 vCPUs (AMD EPYC)."]}